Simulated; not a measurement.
{"formula": "EuPt2As2", "space_group": "P4/nmm", "property": "Bader charges", "method": {"name": "r²SCAN, with Bader's analysis of the density", "program": "our DFT code", "known_error": "In our tests on over 100 crystals, our DFT code's and VASP's mean charges of an element differed by 0.01 e in the median, and by about 0.3 e at most, in perchlorates, where our DFT code's match a calculation with all the electrons."}, "notes": ["Sites are numbered by element in the order of the structure's list, and are given only where an element's atoms differ by 0.05 e or more.", "A Bader charge is not an oxidation state: in a salt it's usually smaller, and in an alloy it also counts how the atoms share the space.", "Our own script averages the atoms' charges, and gives any maximum of the density on a bond between two like atoms of a non-metal or metalloid to those atoms.", "Electrons between the atoms, as in an electride, count as an atom's unless the density has a maximum there.", "The values leave out spin–orbit coupling.", "The remaining notes are on the crystal's structure and ground state.", "r²SCAN puts Eu's filled 4f levels too high, which narrows the gap of a compound of divalent Eu or closes it, and its volume can be 5% too small.", "r²SCAN can choose the wrong magnetic order in a metal."], "structure": {"origin_choice": 2, "cell": {"a": 4.464, "c": 9.817}, "sites": [["Eu", "2c", 0.25, 0.25, 0.2513], ["Pt", "2a", 0.75, 0.25, 0], ["Pt", "2c", 0.25, 0.25, 0.6186], ["As", "2b", 0.75, 0.25, 0.5], ["As", "2c", 0.25, 0.25, 0.8696]], "relaxed_in": "r²SCAN", "starting_structure": "a calculated one from the Materials Project"}, "values": {"mean_charges_e": {"Eu": 1.47, "Pt": -0.7, "As": -0.03}, "charges_of_unlike_sites_e": {"Pt1": -0.62, "Pt2": -0.79}, "mean_basin_volumes_Å3": {"Eu": 18.9, "Pt": 21.7, "As": 17.7}}, "ground_state": {"method": "r²SCAN", "program": "our DFT code", "energy_above_hull_meV_per_atom": 70, "magnetic_order": "antiferromagnetic"}, "run_times": {"this_property": ["Our DFT code, r²SCAN single point with Bader charges (20 atoms, 256 k-points, spin-polarised): 71 s on 16 vCPUs (AMD EPYC)."]}}